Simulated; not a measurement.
{"formula": "RbCr5O8", "space_group": "C2/m", "property": "refractive index and optical absorption", "method": {"name": "r²SCAN+U by independent particles, moved to HSE06's gap, without excitons, local fields, phonons or spin–orbit coupling", "program": "dft", "known_error": "We have no test on magnets, and in our tests on 54 other crystals with direct gaps over 1.2 eV, it missed the refractive index measured below the gap by 3% on average."}, "notes": ["In a magnet one shift for all transitions is crude, and those within an ion's own shell, which colour many such crystals, are missing.", "The onsets share the error of HSE06's gap. In our tests on 44 magnetic insulators of 3d metals, HSE06 missed the measured gap, mostly an edge of absorption, by 0.7 eV on average, and was usually too wide.", "The remaining notes are on the crystal's structure and ground state.", "In our tests on oxides, the gap in r²SCAN with a U missed measured ones by 0.5 eV on average, and was about as often too wide as too narrow.", "r²SCAN+U can choose the wrong magnetic order, or give one to a crystal that really has none."], "values": {"refractive_index_at_long_wavelengths": 2.09, "electronic_permittivity": 4.37, "refractive_index_at_589_nm": 2.15, "refractive_index_at_589_nm_by_polarisation": {"at 27° from a": 2.09, "at 43° from c": 2.13, "along b": 2.21}, "birefringence_at_long_wavelengths": 0.107, "birefringence_at_589_nm": 0.119, "abbe_number": 28, "onset_of_direct_absorption_at_1_per_μm_eV": 4.45, "onset_above_band_gap_eV": 0.23, "onset_of_direct_absorption_at_10_per_μm_eV": 4.78, "direct_absorption_at_589_nm_per_μm": 0, "efficiency_of_an_ideal_solar_cell_0.5_μm_thick_by_direct_absorption_percent": 0.0}, "structure": {"cell": {"a": 14.899, "b": 2.977, "c": 7.431, "beta": 106.01}, "sites": [["Rb", "2a", 0, 0, 0], ["Cr", "2d", 0, 0.5, 0.5], ["Cr", "4i", 0.1595, 0, 0.4655], ["Cr", "4i", 0.2044, 0, 0.8324], ["O", "4i", 0.0789, 0, 0.6353], ["O", "4i", 0.2656, 0, 0.3493], ["O", "4i", 0.324, 0, 0.0258], ["O", "4i", 0.4127, 0, 0.6626]], "relaxed_in": "r²SCAN+U (U = 1 eV on Cr)", "starting_structure": "a calculated one from the Open Quantum Materials Database"}, "ground_state": {"method": "r²SCAN+U", "program": "dft", "energy_above_hull_meV_per_atom": 11, "magnetic_order": "antiferromagnetic"}, "notes_on_the_results": {"notes": ["Every transition is moved up by 1.50 eV, which makes the least direct gap 4.37 eV, as in HSE06. The band gap in HSE06 is 4.23 eV, and without phonons nothing is absorbed between the two.", "The transition across r²SCAN+U's least direct gap is forbidden or nearly so: its Kane energy 2|p|²/m is under 0.01 eV. The first transition at that point whose mean Kane energy is 1 eV or more lies 1.87 eV higher.", "The polarisations' onsets lie close together: their spread, from where one reaches 1 per μm to where all do, is 0.08 eV.", "Up to 11 eV, the mean ε₂, smoothed by 0.1 eV, has peaks of 3.4 at 5.6 eV and 6.5 at 7.8 eV."]}, "run_times": {"this_property": ["HSE06 single point with band energies (28 atoms, 40 k-points, bands at 8 k-points, spin-polarised): 60 s on 16 vCPUs (AMD EPYC).", "r²SCAN+U single point with independent-particle optics (28 atoms, 196 k-points, 251 bands, k·p interpolation between the k-points, spin-polarised): 4.4 min on 16 vCPUs (Intel Xeon).", "r²SCAN+U single point with independent-particle optics (28 atoms, 196 k-points, 1 k-point for the optics, 92 empty bands, spin-polarised): 67 s on 16 vCPUs (Intel Xeon).", "Together these used 1.7 vCPU-hours."]}}